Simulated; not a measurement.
{"fragment": "HI", "formula": "HI", "face": "Al₃Sc(111)", "about": "Part of a network of reactions for the thermal atomic layer deposition of Al3Sc on itself. The slab was cut from the crystal at rev-vdW-DF2's lattice (a = 4.094 Å), and is 7.3 Å thick, with its lowest 50% of atoms held and Al and Sc outermost. In rev-vdW-DF2 it had the lowest surface energy of 9 endings of 5 low-index faces that aren't polar, each in its smallest cell, at chemical potentials midway between those of the film's equilibria with its two neighbouring solids. In rev-vdW-DF2's tests of this slab with Cl, CO and an adatom, a finer k-mesh than the energies' moved an energy of adsorption by up to 0.03 eV (2.3%), a wider cell (where the site was the same) by 0.04 eV (2.8%), and more held layers by 0.11 eV (7.6%), where the percentages are of those energies' mean size.", "method": "Plane-wave PAW DFT. rev-vdW-DF2 made the structures and vibrations, from starts that learned potentials proposed, and r²SCAN+rVV10, optB88-vdW and RPBE are single points on those structures. optB88-vdW is close kin to rev-vdW-DF2, so their agreement shows little, and RPBE has no dispersion, so it binds large fragments too weakly. A star marks what is adsorbed. Each fragment is alone in its cell on a clean face, where a film that grows is crowded and rough. Energies are electronic, with no zero-point energy unless they say so. The slab is Al48Sc16, with its lowest 32 atoms held, in a cell of 1.16 nm² by 25 Å, with a dipole correction. Its k-mesh is 2×2 shifted for structures and 3×3 shifted for energies, which are extrapolated from a Gaussian smearing of 0.2 eV. Each energy had a search for lower electronic states. rev-vdW-DF2's also tested for a magnet, and the other methods have spin only where it found one. Free molecules and solids were relaxed in rev-vdW-DF2 too, in cells and meshes of their own, and each method has one cutoff for them and the slab. Atoms count as bonded within 1.22 times the sum of their covalent radii plus 0.1 Å, and hollows of different stacking aren't told apart. Wavenumbers are with the slab held still, so by the reduced mass the stretch of a bond to one of its atoms is too low, by up to about half where that atom is much the lighter.", "search": "The learned potential PET-MAD relaxed 32 starts, which were made by docking it at random sites. It then tried 16 changes to the lowest. Another learned potential relaxed 48 more starts. DFT relaxed 5 of the proposed structures.", "known_errors": ["Against 9 binding energies of H, O and small molecules on Ru, Rh and Ir, derived from measurements, the mean absolute error was 0.33 eV (29% of the mean size) in rev-vdW-DF2, 0.49 (43%) in r²SCAN+rVV10, 0.33 (29%) in optB88-vdW and 0.29 (25%) in RPBE. In rev-vdW-DF2, all of them were too strong. RPBE's error is mostly that of NH₃ and two alkanes, which it binds too weakly or not at all. In rev-vdW-DF2, 7 differences between them of over 0.2 eV (0.61 on average) were 25% off, and 100% had the right sign. So rev-vdW-DF2 missed our pass mark (0.2 eV and 25%, with differences under 50% off and 85% right in sign). Trends between faces are barely tested. No measured case had a halogen, a precursor or a large ligand, or was on Mo or a compound.", "A random 75 early fragments were searched again, about three times as hard and from another seed. In rev-vdW-DF2 that found a state over 0.1 eV lower (3% of a mean formation energy) in 6 of them, by at most 0.8 eV. The larger ones among them had had about 50 to 65 starts on PET-MAD, where later ones have 112."], "first_starts_that_became_something_else_on_PET-MAD": {"H* + I*": 21}, "adsorption_energy_eV": {"reaction": "HI(g) → HI*", "rev-vdW-DF2": -0.53, "r²SCAN+rVV10": -0.53, "optB88-vdW": -0.56, "RPBE": -0.1, "range": "0.46 eV, 107% of their mean size (0.03 eV without RPBE)", "signs": "agree"}, "desorption": {"about": "Whole, by detailed balance with an ideal gas, assuming that every collision sticks with no barrier, on 15 sites a nm². It may react sooner. The adsorbate's atoms vibrate harmonically on a rigid slab, with imaginary modes and those under 50 cm⁻¹ raised to that, which understates the entropy of what is loosely bound.", "°C": [200, 300, 400], "rev-vdW-DF2_zero_point_change_on_adsorbing_eV": 0.02, "free_energy_of_adsorption_at_10_Pa_eV": {"rev-vdW-DF2": [0.51, 0.72, 0.93], "r²SCAN+rVV10": [0.52, 0.73, 0.94], "optB88-vdW": [0.49, 0.7, 0.9], "RPBE": [0.94, 1.15, 1.36]}, "log10_rate_constant_per_s": {"rev-vdW-DF2": [9.3, 10.1, 10.7], "r²SCAN+rVV10": [9.4, 10.2, 10.8], "optB88-vdW": [9.0, 9.9, 10.5], "RPBE": [13.9, 13.9, 14.0], "range": [4.9, 4.0, 3.5], "range_without_RPBE": [0.4, 0.3, 0.3]}}, "in_rev-vdW-DF2": {"bonded": "I to 1 Sc", "bonds_to_the_slab_Å": {"I1–Sc(s)": [3.03]}, "own_bonds_Å": {"I1–H2": 1.67}, "bader_charge_e": -0.1, "bader_charges_e": {"I1": -0.02, "H2": -0.08}, "work_function_eV": {"clean": 4.43, "with_it": 4.16}, "d_band_centre_of_the_bonded_atoms_when_clean_eV": 1.95, "largest_move_of_a_slab_atom_Å": 0.08, "wavenumbers_cm-1": "17 25 65 125 396 1930", "structure_Å": "I1 0.00 0.00 2.88; H2 -1.02 -1.00 3.74; Sc(s) -0.31 -0.34 -0.12"}, "run_times": ["a search for a fragment's poses with the learned potential PET-MAD (66 atoms): 160 s on 16 vCPUs (AMD EPYC).", "relaxations with a learned potential, and not DFT (66 atoms): 5 s on one shared H100.", "rev-vdW-DF2 relaxation of a slab, 6 runs (64 to 66 atoms): 17 to 147 s each on 16 vCPUs (AMD EPYC).", "rev-vdW-DF2 single point on a slab, with a search for lower electronic states, 3 runs (64 to 66 atoms): 14 to 171 s each on 16 vCPUs (AMD EPYC).", "r²SCAN+rVV10 single point on a slab, with a search for lower electronic states, 2 runs (64 to 66 atoms): 59 to 112 s each on 16 vCPUs (AMD EPYC).", "optB88-vdW single point on a slab, with a search for lower electronic states, 2 runs (64 to 66 atoms): 23 to 52 s each on 16 vCPUs (AMD EPYC).", "RPBE single point on a slab, with a search for lower electronic states, 2 runs (64 to 66 atoms): 12 to 20 s each on 16 vCPUs (AMD EPYC).", "rev-vdW-DF2 force constants of an adsorbate by finite differences in the DFT code (66 atoms): 128 s on 16 vCPUs (AMD EPYC)."]}